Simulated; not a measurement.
{"formula": "Zn4As2P", "space_group": "Fd-3m", "property": "plasma frequency and Fermi velocity", "method": {"name": "r²SCAN", "program": "The DFT code and BoltzTraP2 26.3.1", "known_error": "In our tests on 28 metals, its plasma frequencies missed the measured ones by 13% in the median and were mostly too high, most of all in the magnets Fe and FeSn, at 1.7 and 2.6 times the measured."}, "notes": ["BoltzTraP2 interpolated the bands from 35 irreducible k-points. The sums over the Fermi surface are at 300 K, without spin–orbit coupling. The plasma frequency is Drude's, unscreened. All electrons are taken to have one mean free path λ, which isn't calculated. Correlations that make electrons heavier are left out."], "values": {"plasma_frequency_eV": 3.1, "rms_fermi_velocity_1e5_m_per_s": 4.36, "resistivity_times_mean_free_path_1e-16_ohm_m2": 24.3}, "structure": {"origin_choice": 2, "cell": {"a": 10.36}, "sites": [["Zn", "32e", 0.2459, 0.2459, 0.2459], ["As", "16c", 0, 0, 0], ["P", "8b", 0.375, 0.375, 0.375]], "relaxed_in": "r²SCAN", "starting_structure": "a calculated one from the Alexandria database"}, "ground_state": {"method": "r²SCAN", "program": "dft", "energy_above_hull_meV_per_atom": 97, "magnetic_order": "none"}, "notes_on_the_results": {"notes": ["On their own k-mesh, these sums have 0.38 states per eV and atom at the Fermi level."]}, "run_times": {"this_property": ["r²SCAN single point with band energies, 2 runs (14 atoms, 6×6×6 k-mesh): 21 s (bands at 20 k-points) and 26 s (bands at 35 k-points) on 4 vCPUs (Intel Xeon).", "r²SCAN single point with band energies (14 atoms, 6×6×6 k-mesh, bands at 320 k-points): 36 s on 16 vCPUs (Intel Xeon).", "BoltzTraP2, band interpolation and Boltzmann transport, 2 runs (14 atoms, 3 bands): 4 s (20 irreducible k-points) and 4 s (35 irreducible k-points) on 4 vCPUs (AMD EPYC).", "Together these used 13 vCPU-minutes."]}}